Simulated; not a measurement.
{"material": "A free film of rutile (P4₂/mnm) GeO2 with (100) faces, 6 layers of cations thick, in a 2×2 cell, at its crystal's own lattice, with 3 × (H2O taken up) on each face of the cell", "series": ["A free film of a compound in the phase rutile (P4₂/mnm) with (100) faces, 6 layers of cations thick, in a 2×2 cell, at its crystal's own lattice, with 3 × (H2O taken up) on each face of the cell. What changes is the compound.", "A free film of rutile (P4₂/mnm) GeO2 with (100) faces, 6 layers of cations thick, in a 2×2 cell, at its crystal's own lattice, with n × (H2O taken up) on each face of the cell. What changes is the number n.", "A free film of rutile (P4₂/mnm) GeO2 with (100) faces, 6 layers of cations thick, in a 2×2 cell, at its crystal's own lattice, with both faces ended alike. What changes is the ending."], "method": "Plane-wave PAW DFT in VASP 6.6.1, with static nuclei and a 600 eV cutoff, on a neutral periodic film of Ge24O54H12 with 14 Å of vacuum and a dipole correction. It was cut from the crystal's r²SCAN+rVV10 structure (indexed on a cell of 4.404, 4.404 and 2.875 Å at 90.0°, 90.0° and 90.0°), with a face of 5.749 × 8.808 Å at 90.0°. Energies are on a 3×1 k-mesh that is shifted off Γ. Levels are on a 3×2 one with Γ, which can miss a band's edge, and so are HSE06's energies, as differences from r²SCAN+rVV10's. One-shot HSE06 is HSE06's energy and levels on r²SCAN+rVV10's orbitals, without self-consistency. There is no vibrational energy, substrate or electrode. The learned potential PET-MAD, with an electrostatic term of ours, relaxed 776 arrangements of a face on 1 cut of the crystal, with the inside held, and then 48 whole films. It also relaxed 4 starts made from the forms that like films take at another thickness or strain, in a smaller cell or in a like compound. With steps from PET-MAD, r²SCAN+rVV10 relaxed 6 structures, and this is the lowest that keeps the phase. The others ended +0.04, +0.08, +0.17, +0.18 and +0.18 eV from it. No larger cell was searched, and no other phase unless this film or a like one fell into it. Its cations were cut only as they can be in the face's smallest cell. Every atom was free, with no symmetry. The other functionals' values are single points on that structure and on its crystal's. By our own marks, a film keeps its phase if at most a twentieth of its middle layers' bonds break, as few are new, and as vectors they lie within 0.35 Å of the crystal's on average. A bond that moves by over 1.2 Å counts as broken.", "known_errors": ["r²SCAN+rVV10's adsorption energies of water, with no vibrations, against 10 heats measured on oxides' powders: 39% off on average (our mark is 25%), and 10 are too large in size; the changes between them are 59% off (mark 50%), and 26 of 33 go the right way. This missed our marks.", "r²SCAN+rVV10's adsorption energies of water and ammonia, with no vibrations, against 6 from thermal desorption off single faces of TiO2 and MgO: 24% off on average (our mark is 25%), and 5 are too large in size; the changes between them are 40% off (mark 50%), and 6 of 6 go the right way. This met our marks.", "r²SCAN+rVV10's surface energies with water, against 7 measured on powders: 62% off on average (our mark is 25%), and 0 are too large in size; the changes between them are 92% off (mark 50%), and 13 of 17 go the right way. This missed our marks.", "The crystals' ionisation energies in HSE06, one-shot or self-consistent, against 9 from photoemission on oxides and GaN: 7% off on average (our mark is 10%), and 3 are too large in size; the changes between them are 71% off (mark 50%), and 24 of 27 go the right way. This missed our marks.", "A search with twice the effort, from another seed, found a lower form, by over 0.02 J/m², in 3 of 34 films with an ending or moved ions that keep their phase. The largest gain was 0.09 J/m², or 8% of their mean surface energy.", "The records give the forms so found, but a film with no such start may have missed as much.", "With hydrogen on the faces, the levels depend on which of several nearly tied arrangements is lowest. In 33 of our first 94 watered films with several forms, those within 0.1 eV of each other differed by over 0.5 eV in the vacuum's step, and by up to 1.9 eV, or 30% of an ionisation energy.", "In PBEsol, Quantum ESPRESSO's energies for each area differ from VASP's by 1.1% on average, in 82 of our bare films.", "On average over the 15 of our bare GeO2 films that had both, one-shot HSE06 differs from self-consistent HSE06 by 0.5% in the energy for each area, +0.01 eV (+0.1%) in the ionisation energy and -0.02 eV (-0.6%) in the gap."], "thickness_at_the_crystal's_density_nm": 1.32, "r²SCAN+rVV10_phase": "Of the 72 bonds that its middle has as cut, it has broken 0, and it has made 0 new. As vectors they lie 0.02 Å from the crystal's. The coordination there is 6.0. So it keeps its phase.", "energies": {"about": "The film's energy over that of its crystal and the gases, for the area of its two faces, so it's their mean. The cell takes up 6 H2O, as free molecules at 0 K.", "surface_energy_J_per_m2": {"r²SCAN+rVV10": 0.224, "r²SCAN": 0.112, "PBEsol": -0.06, "LDA": -0.183, "one-shot HSE06": 0.169, "spread_as_percent_of_the_main_value": 182}, "the_compound's_usual_phase": "rutile (P4₂/mnm)", "the_film's_energy_over_that_phase's_crystal_and_the_gases_meV_per_cation": {"r²SCAN+rVV10": 58.9, "r²SCAN": 29.4, "PBEsol": -15.7, "LDA": -48.2, "one-shot HSE06": 44.6}, "coverage": "5.92 × (H2O taken up) per nm²", "energy_of_the_change_from_the_bare_film_eV": {"for": "each (H2O taken up)", "r²SCAN+rVV10": -1.318, "r²SCAN": -1.14, "PBEsol": -1.152, "LDA": -1.636, "one-shot HSE06": -0.92, "methods_agree_on_the_sign": "yes"}}, "r²SCAN+rVV10_stress": {"about": "The film's stress beyond its crystal's, as the mean of its two faces. It's positive where a face would shrink, and x is along the cell's first axis.", "surface_stress_N_per_m": {"xx": 3.88, "yy": -0.45, "xy": 0.0}}, "levels_eV": {"the_top's_vacuum_over_the_bottom's": {"r²SCAN+rVV10": 0.0, "r²SCAN": 0.0, "PBEsol": 0.0, "LDA": 0.0}, "about_the_edges": "Against the vacuum beside each face. The film's own edges are its last filled and first empty levels, wherever in the film they lie. The crystal's edges are those of the bulk, placed by the mean potential at the middle layers' cations, so they leave out surface states and confinement.", "the_film's_own_edges": {"r²SCAN+rVV10": {"top": {"ionisation_energy": 6.9, "electron_affinity": 4.06}, "bottom": {"ionisation_energy": 6.9, "electron_affinity": 4.05}, "gap": 2.85}, "one-shot HSE06": {"top": {"ionisation_energy": 7.8, "electron_affinity": 3.74}, "bottom": {"ionisation_energy": 7.8, "electron_affinity": 3.74}, "gap": 4.06}}, "the_crystal's_edges": {"r²SCAN+rVV10": {"top": {"ionisation_energy": 6.78, "electron_affinity": 4.32}, "bottom": {"ionisation_energy": 6.78, "electron_affinity": 4.32}, "gap": 2.46}, "one-shot HSE06": {"top": {"ionisation_energy": 7.68, "electron_affinity": 4.0}, "bottom": {"ionisation_energy": 7.67, "electron_affinity": 4.0}, "gap": 3.68}}, "change_in_the_crystal's_ionisation_energy_from_the_bare_film_as_the_faces'_mean": {"r²SCAN+rVV10": -1.86, "one-shot HSE06": -1.87, "methods_agree_on_the_sign": "yes"}}, "r²SCAN+rVV10_structure": {"about": "Coordinations are Hoppe's effective ones, with their weighted bond lengths. An anion's charge is Bader's, with its hydrogens'. A face's anions are those down to 1.2 Å under its outer layer of cations.", "space_group_within_0.05_A": "P1", "its_cut_leaves_two_like_faces": true, "the_crystal": {"coordination": 6.0, "bond_A": 1.887, "bader_charge_e": 2.59, "anions": ["16 O on 3 cations at 1.89 Å, -1.30 e"]}, "layers_of_cations_from_the_top": {"coordination": [5.5, 6.0, 6.0, 6.0, 6.0, 5.5], "bond_A": [1.89, 1.887, 1.888, 1.888, 1.887, 1.891], "bader_charge_e": [2.51, 2.59, 2.59, 2.59, 2.59, 2.51]}, "spacings_between_them_A": [2.216, 2.208, 2.207, 2.208, 2.216], "their_changes_from_the_crystal's_percent": [0.6, 0.3, 0.2, 0.3, 0.6], "each_face's_anions_and_any_foreign_ones_inside": {"top": ["4 O on 2 cations at 1.85 Å, -1.26 e", "4 O on 3 cations at 1.91 Å, -1.29 e", "3 OH2 on 1 cation at 2.06 Å, +0.06 e"], "bottom": ["4 O on 2 cations at 1.85 Å, -1.26 e", "4 O on 3 cations at 1.91 Å, -1.29 e", "3 OH2 on 1 cation at 2.06 Å, +0.06 e"]}, "cell_A": [[5.749, 0.0, 0.0], [0.0, 8.808, 0.0], [0.0, 0.0, 29.3]], "fractional_positions": {"H": "0.3997 0.3529 0.7604; 0.8991 0.3567 0.7599; 0.3607 0.5035 0.7344; 0.8820 0.9851 0.7327; 0.8696 0.5049 0.7323; 0.6145 0.9973 0.7314; 0.1359 0.7473 0.2686; 0.8808 0.2550 0.2676; 0.8685 0.7350 0.2673; 0.3897 0.2536 0.2656; 0.8514 0.1068 0.2401; 0.3508 0.1029 0.2396", "O": "0.2813 0.4055 0.7429; 0.7836 0.4095 0.7416; 0.7420 0.9199 0.7367; 0.4742 0.6713 0.7201; 0.5110 0.1608 0.7192; 0.9881 0.6670 0.7190; 0.0075 0.1595 0.7189; 0.5043 0.3585 0.6616; 0.0006 0.8611 0.6616; 0.0062 0.3585 0.6613; 0.4894 0.8594 0.6609; 0.7464 0.6043 0.6423; 0.7519 0.1037 0.6414; 0.2527 0.1061 0.6406; 0.2472 0.6001 0.6401; 0.7506 0.9025 0.5848; 0.7501 0.4019 0.5843; 0.2506 0.4022 0.5842; 0.2498 0.9033 0.5842; 0.9990 0.6522 0.5667; 0.4997 0.6523 0.5666; 0.0002 0.1532 0.5662; 0.5014 0.1530 0.5661; 0.9995 0.8493 0.5091; 0.5000 0.8498 0.5090; 0.0004 0.3501 0.5087; 0.5008 0.3500 0.5086; 0.2498 0.0998 0.4913; 0.7504 0.5999 0.4912; 0.2502 0.6000 0.4912; 0.7503 0.0996 0.4911; 0.2490 0.9025 0.4339; 0.7501 0.9029 0.4338; 0.2506 0.4029 0.4334; 0.7515 0.4027 0.4334; 0.4999 0.1522 0.4159; 0.5006 0.6536 0.4158; 0.0005 0.1518 0.4158; 0.9998 0.6528 0.4153; 0.5034 0.3502 0.3600; 0.4977 0.8563 0.3594; 0.9986 0.8539 0.3586; 0.0041 0.3544 0.3578; 0.2611 0.6094 0.3391; 0.7443 0.1087 0.3388; 0.7498 0.6112 0.3385; 0.2461 0.1087 0.3385; 0.7429 0.9097 0.2812; 0.7625 0.4170 0.2810; 0.2394 0.9110 0.2809; 0.2764 0.4213 0.2800; 0.0086 0.6699 0.2633; 0.9668 0.1596 0.2584; 0.4691 0.1556 0.2571", "Ge": "0.7356 0.7557 0.6912; 0.2573 0.2443 0.6895; 0.7582 0.2502 0.6889; 0.2360 0.7387 0.6851; 0.5020 0.4998 0.6131; 0.0013 0.0035 0.6131; 0.9966 0.4997 0.6130; 0.5007 0.0028 0.6130; 0.7494 0.7512 0.5380; 0.2498 0.7510 0.5379; 0.2507 0.2520 0.5377; 0.7507 0.2510 0.5372; 0.0000 0.0003 0.4628; 0.4996 0.0013 0.4624; 0.5007 0.5017 0.4622; 0.0006 0.5020 0.4621; 0.7540 0.2498 0.3871; 0.2486 0.2500 0.3870; 0.2497 0.7529 0.3870; 0.7491 0.7536 0.3869; 0.5146 0.4886 0.3150; 0.9922 0.0004 0.3111; 0.4931 0.9946 0.3106; 0.0150 0.5056 0.3089"}}, "run_times": ["a crystal's r²SCAN+rVV10 relaxation in VASP, with steps from PET-MAD (6 atoms): 347 s on 16 vCPUs (AMD EPYC).", "a search of the faces with the learned potential PET-MAD, 5 runs (18 to 90 atoms): 103 to 1,285 s each on 16 vCPUs (AMD EPYC, Intel Xeon).", "a film's r²SCAN+rVV10 relaxation in VASP, with steps from PET-MAD (18 atoms): 622 s on 16 vCPUs (AMD EPYC).", "a film's r²SCAN+rVV10 relaxation in VASP, with steps from PET-MAD, 6 runs (90 atoms): 1,030 to 1,546 s each on 32 vCPUs (AMD EPYC, Intel Xeon).", "relaxations with the learned potential PET-MAD, 2 runs (90 atoms): 30 to 56 s each on 8 vCPUs (AMD EPYC, Intel Xeon).", "a film's single points in VASP, in r²SCAN+rVV10, r²SCAN, PBEsol and the LDA, with Bader's charges by critic2 (90 atoms): 1,707 s on 32 vCPUs (Intel Xeon).", "a film's one-shot HSE06 single point in VASP, after one in r²SCAN+rVV10 (90 atoms): 1,605 s on 32 vCPUs (Intel Xeon).", "a crystal's single points in VASP, in r²SCAN+rVV10, r²SCAN, PBEsol and the LDA, with Bader's charges by critic2, 2 runs (6 to 24 atoms): 267 to 361 s each on 16 vCPUs (AMD EPYC).", "a crystal's one-shot HSE06 single point in VASP, after one in r²SCAN+rVV10, 2 runs (6 to 24 atoms): 287 to 763 s each on 16 vCPUs (AMD EPYC, Intel Xeon).", "a film's single points in VASP, in r²SCAN+rVV10, r²SCAN, PBEsol and the LDA, with Bader's charges by critic2 (18 atoms): 535 s on 16 vCPUs (Intel Xeon).", "a film's one-shot HSE06 single point in VASP, after one in r²SCAN+rVV10 (18 atoms): 430 s on 16 vCPUs (AMD EPYC).", "a film's HSE06 single point in VASP, after one in r²SCAN+rVV10 (18 atoms): 3,570 s on 32 vCPUs (Intel Xeon).", "a crystal's single points in VASP, in r²SCAN+rVV10, r²SCAN, PBEsol and the LDA, with Bader's charges by critic2 (6 atoms): 140 s on 8 vCPUs (Intel Xeon).", "a crystal's one-shot HSE06 single point in VASP, after one in r²SCAN+rVV10 (6 atoms): 509 s on 8 vCPUs (AMD EPYC).", "a crystal's HSE06 single point in VASP, after one in r²SCAN+rVV10 (6 atoms): 2,113 s on 32 vCPUs (AMD EPYC).", "a molecule's r²SCAN+rVV10 relaxation in VASP, and its single points in the other functionals (3 atoms): 457 s on 16 vCPUs (AMD EPYC)."]}